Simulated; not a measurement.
{"formula": "MnTiSb2O8", "space_group": "Cmmm", "property": "surface energy and band edges", "of": {"face": "(1 0 0)", "termination": "2 O, with MnTiSb2O4 at 1.31 Å beneath it as cut"}, "method": {"name": "r²SCAN+U (U = 1.7 eV on Mn and 1.4 eV on Ti) on a slab, with HSE06 for the band edges that are marked so", "program": "dft", "known_error": "Magnets with a gap are untested, and on ten faces of other crystals ionisation energies were on average 0.8 eV too low in r²SCAN and 0.4 eV off in HSE06, and up to 1.7 and 1.1 too low. No slab in those tests had a U."}, "notes": ["The slab was started in the crystal's magnetic order, and no other was tried at the face.", "The band edges are the crystal's own, and leave out the face's states in the gap.", "The moments are sizes, for each element's outermost atoms, however deep those lie. Each is within a sphere whose radius is about 0.4 of its atom's shortest bond, so a change in that bond at the face changes the value by that alone.", "The cut breaks 9.5 Sb–O (1.96 Å) bonds per nm², for the two new faces together.", "With a U, the d or f electrons at a face may have several states, and no other was sought.", "The slab is bare and stoichiometric. A learned potential (PET-OMat) chose its cut and starting positions, from which r²SCAN+U relaxed it, with its middle held. A reconstruction may have been missed.", "The values leave out spin–orbit coupling.", "The remaining notes are on the crystal's structure and ground state.", "In our tests on oxides of divalent Mn or Ni, the gap in r²SCAN with a U was mostly too narrow, by up to 1.8 eV.", "r²SCAN+U can choose the wrong magnetic order, or give one to a crystal that really has none."], "structure": {"cell": {"a": 6.527, "b": 6.781, "c": 6.213}, "sites": [["Mn", "2a", 0, 0, 0], ["Ti", "2d", 0, 0, 0.5], ["Sb", "4l", 0, 0.5, 0.2507], ["O", "4i", 0, 0.3141, 0], ["O", "4j", 0, 0.3044, 0.5], ["O", "8o", 0.2008, 0, 0.2716]], "relaxed_in": "r²SCAN+U (U = 1.7 eV on Mn and 1.4 eV on Ti)", "starting_structure": "a calculated one from the Alexandria database", "slab": {"atoms": 144, "thickness_A": 19.6, "surface_cell": {"a": 9.2, "b": 9.2, "gamma": 85.0}}}, "values": {"surface_energy_J_per_m2": 1.34, "ionisation_energy_eV": 6.31, "electron_affinity_eV": 5.45, "ionisation_energy_hse06_eV": 6.96, "electron_affinity_hse06_eV": 5.29, "gap_at_face_eV": 0.68, "empty_surface_states_below_conduction_bottom_eV": 0.18, "tensile_surface_stress_averaged_over_directions_N_per_m": 0.7, "outer_atoms_move_out_from_slab_middle_A": {"O": -0.17}, "moment_within_spheres_of_topmost_atoms_μB": {"Mn": 3.35}, "their_moment_within_spheres_in_the_crystal_μB": {"Mn": 4.19}}, "ground_state": {"method": "r²SCAN+U", "program": "dft", "energy_above_hull_meV_per_atom": 23, "magnetic_order": "antiferromagnetic"}, "run_times": {"this_property": ["The learned potential PET-OMat, first guess at the structure, which DFT may not use (24 atoms): 9 s on 4 vCPUs (AMD EPYC).", "The learned potential PET-OMat, screening and relaxations of candidate slabs, 5 runs: from 7 s (at most 96 atoms) to 6.2 min (at most 200 atoms, 5 faces) on 16 vCPUs, summing to 14 min.", "r²SCAN+U relaxation in a fixed cell, 8 runs (spin-polarised, cell with vacuum): from 2.0 min (72 atoms, 9 k-points, 5 steps) to 18 min (192 atoms, 6 k-points, 8 steps) on 16 vCPUs, summing to 79 min.", "r²SCAN+U single point, 16 runs (spin-polarised): from 30 s (72 atoms, 4 k-points, cell with vacuum) to 14 min (192 atoms, 9 k-points, cell with vacuum) on 16 vCPUs (Intel Xeon), summing to 79 min.", "r²SCAN+U single point with band energies, 5 runs (spin-polarised): from 22 s (24 atoms, 90 k-points, bands at 1 k-point) to 25 min (192 atoms, 9 k-points, bands at 14 k-points, cell with vacuum) on 16 vCPUs (Intel Xeon), summing to 62 min.", "r²SCAN+U single point with band energies (24 atoms, 30 k-points, bands at 1 k-point, spin-polarised): 28 s on 4 vCPUs (Intel Xeon).", "HSE06 single point with band energies (24 atoms, 30 k-points, bands at 3 k-points, spin-polarised): 89 s on 16 vCPUs (Intel Xeon).", "HSE06 single point, 4 runs (4 k-points, spin-polarised, cell with vacuum): from 9.8 min (72 atoms) to 37 min (120 atoms) on 16 vCPUs (Intel Xeon), summing to 82 min.", "Together these used 85 vCPU-hours.", "These runs were for 4 cuts of its faces together."]}}